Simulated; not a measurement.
{"formula": "Mg6FeVO8", "space_group": "Cmmm", "property": "a calculation that gave no result", "of": {"calculation": "the dielectric response"}, "method": {"name": "the dielectric response, for the crystal as relaxed in r²SCAN+U (U = 2.5 eV on Fe and 1 eV on V)", "program": "dft"}, "notes": ["Perturbation theory here doesn't take r²SCAN+U with spin. So this calculation moves atoms for the vibrations and the Born charges, and takes the electronic permittivity from HSE06, or failing that from PBEsol. It also repeats the whole in PBEsol, for comparison.", "The remaining notes are on the crystal's structure and ground state.", "In our tests on oxides, the gap in r²SCAN with a U missed measured ones by 0.5 eV on average, and was about as often too wide as too narrow.", "r²SCAN+U can choose the wrong magnetic order, or give one to a crystal that really has none.", "With a U, an order of the d orbitals can distort a crystal far more than it really does."], "caution": "The crystal's structure or ground state is in some doubt; see the notes after the results.", "structure": {"cell": {"a": 5.977, "b": 6.002, "c": 8.529}, "sites": [["Mg", "2a", 0, 0, 0], ["Mg", "2d", 0, 0, 0.5], ["Mg", "8m", 0.25, 0.25, 0.2504], ["Fe", "2b", 0.5, 0, 0], ["V", "2c", 0.5, 0, 0.5], ["O", "4e", 0.25, 0.25, 0], ["O", "4f", 0.25, 0.25, 0.5], ["O", "4k", 0, 0, 0.2495], ["O", "4l", 0, 0.5, 0.2507]], "relaxed_in": "r²SCAN+U (U = 2.5 eV on Fe and 1 eV on V)", "starting_structure": "a calculated one from the Materials Project"}, "ground_state": {"method": "r²SCAN+U", "program": "dft", "energy_above_hull_meV_per_atom": 64, "magnetic_order": "antiferromagnetic"}, "notes_on_the_results": {"notes": ["The electrons did not reach self-consistency.", "The remaining notes are on the crystal's structure and ground state.", "The crystal's structure is within 0.1 Å of space group P4/mmm.", "The crystal's relaxation began in space group P4/mmm with 16 atoms in the primitive cell, and didn't keep that symmetry.", "Another structure of this formula, one from the Materials Project in space group P4/mmm too but with its atoms arranged differently, lies 6 meV per atom below the crystal.", "The lowest calculated mixture of competing phases rests on the fitted energy of Fe, with which that metal's compounds are usually off by 0.1 eV for each of its atoms, and seldom by over 0.3. Alloys and other metal-rich compounds of Fe are left out in r²SCAN+U, and one of them might lower the mixture."]}, "run_times": {"this_calculation": ["r²SCAN+U single point with Berry-phase polarisation, 14 runs (32 atoms, 100 k-points, spin-polarised): 18 s to 6.5 min each on 16 vCPUs (Intel Xeon), summing to 36 min.", "r²SCAN+U single point with Berry-phase polarisation, with its SCF unconverged, 3 runs (32 atoms, 100 k-points, spin-polarised): 12 to 23 min each on 16 vCPUs (Intel Xeon), summing to 50 min.", "Together these used 23 vCPU-hours."]}}